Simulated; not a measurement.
{"formula": "Tl2NpTe3", "space_group": "C2/m", "property": "relaxed structure and formation energy", "method": {"name": "r²SCAN+rVV10", "program": "dft", "known_error": "On compounds of Pa to Cm in our tests, with or without rVV10, it missed over 50 measured formation enthalpies by 0.07 to 0.08 eV per atom and 147 volumes by 2.2% on average."}, "notes": ["A learned potential took the relaxation's first steps, and DFT finished it. No distortion of lower symmetry was looked for, except any that an order of spins or orbitals brings, so the crystal may be unstable against one.", "The values with spin–orbit coupling rest on a further run, with no atom moved and the spins started along c. All the others leave it out. With Pa to Cm we haven't tested the coupling's effect on the formation energy against measurement, and it can differ much between functionals and between programs.", "The hull is built from a list of measured and predicted phases of these elements, in the same method. Most of those were relaxed by a learned potential and then loosely by DFT, which in a few left the potential's cell as it was.", "In our tests the cohesive energies of Th to Cm missed by up to 1 eV per atom.", "Without spin–orbit coupling, which lowers free atoms of Tl, Pb, Bi and Po, the cohesive energy is too high.", "A label such as Tl1 counts that element's sites, in the structure's order.", "The formation energy is relative to hcp Tl, α-Np and trigonal Te.", "Our list of phases has no other structure of this formula, so none was compared.", "A partly filled 5f shell has several states in r²SCAN, and a calculation can end in one that is up to 0.1 eV per atom above the lowest, with another gap and another ranking of the magnetic orders.", "The moments on neptunium are the spins alone, without the orbital moment, which opposes the spin and is usually as large or larger. The real moments on neptunium, and their order, may be quite different, or they may vanish.", "Neptunium has no stable isotope, so this crystal is radioactive.", "r²SCAN+rVV10 can choose the wrong magnetic order, or give one to a crystal that really has none."], "caution": "Some of these results are doubtful; see the notes after them.", "values": {"formation_energy_eV_per_atom": -0.745, "energy_above_hull_meV_per_atom": 38, "cohesive_energy_eV_per_atom": 3.6, "band_gap_eV": 0.43, "gap_is_direct": false, "least_direct_gap_eV": 0.47, "density_g_per_cm3": 8.02, "volume_Å3_per_atom": 35.48, "magnetic_order": "antiferromagnetic", "kind_of_order_is_decided_in_this_method": true, "net_moment_μB_per_formula_unit": 0.0, "formation_energy_with_spin_orbit_eV_per_atom": -0.696, "band_gap_with_spin_orbit_eV": 0.36, "dimensions_of_bonding": 3, "is_polar": false, "nearest_neighbours_Å": {"Np–Te": 3.04, "Tl–Te": 3.31}, "neighbours": {"Tl1": "6 Te (2 at 3.31 and 4 at 3.49 Å) [TlTe₆ octahedron, angles 80 to 100°]", "Tl2": "6 Te (2 at 3.31 and 4 at 3.39 Å) [TlTe₆ octahedron, angles 84 to 96°]", "Tl3": "6 Te (2 at 3.33, 2 at 3.48 and 2 at 3.52 Å) [TlTe₆ octahedron, angles 79 to 107°]", "Np": "6 Te (2 at 3.04 and 4 at 3.08 Å) [NpTe₆ octahedron, angles 82 to 99°]", "Te1": "2 Np at 3.04 Å and 4 Tl (2 at 3.31 and 2 at 3.48 Å)", "Te2": "2 Np at 3.08 Å and 4 Tl at 3.33 to 3.52 Å"}, "lowest_mixture_of_other_formulas": [{"formula": "Tl9NpTe6", "space_group": "I4/m", "share_of_atoms": 0.5, "formation_energy_eV_per_atom": -0.52, "structure_is_by_analogy": true}, {"formula": "Np2Te5", "space_group": "Cmcm", "share_of_atoms": 0.292, "formation_energy_eV_per_atom": -1.069, "structure_is_by_analogy": true}, {"formula": "TlNpTe2", "space_group": "R-3m", "share_of_atoms": 0.208, "formation_energy_eV_per_atom": -1.017, "structure_is_from": "OQMD"}], "energy_above_that_mixture_meV_per_atom": 38}, "structure": {"cell": {"a": 7.959, "b": 13.531, "c": 8.309, "beta": 107.89}, "sites": [["Tl", "2a", 0, 0, 0], ["Tl", "2d", 0, 0.5, 0.5], ["Tl", "4g", 0, 0.3468, 0], ["Np", "4h", 0, 0.1698, 0.5], ["Te", "4i", 0.2068, 0, 0.7099], ["Te", "8j", 0.2403, 0.182, 0.2721]], "relaxed_in": "r²SCAN+rVV10", "before_relaxation": {"source": "a calculated one from the Alexandria database", "space_group": "C2/m", "cell": {"a": 7.984, "b": 13.657, "c": 8.423, "beta": 107.81}, "sites": [["Tl", "2a", 0, 0, 0], ["Tl", "2d", 0, 0.5, 0.5], ["Tl", "4g", 0, 0.3451, 0], ["Np", "4h", 0, 0.1691, 0.5], ["Te", "4i", 0.2041, 0, 0.7079], ["Te", "8j", 0.2417, 0.1831, 0.2781]]}}, "notes_on_the_results": {"notes": ["Through their 6 Te, Tl1 and Tl3 each share edges with 8 Tl and 4 Np, and corners with 2 Tl (Tl–Te–Tl 166 to 172°) and 4 Np. Through its 6 Te, Tl2 shares edges with 6 Tl and 6 Np, and corners with 6 Tl (Tl–Te–Tl 166 to 172°). Through its 6 Te, Np shares edges with 9 Tl and 3 Np, and corners with 6 Tl.", "The relaxed crystal is itself among the listed phases, one from Alexandria.", "The band gap is indirect, from the zone-boundary point k = (0, 1, 0) to the zone-boundary point k = (0.5, 0.5, −0.5). The least direct gap lies at the zone-boundary point k = (0, 1, 0). Here k is in the reciprocal axes of the conventional cell.", "Spin–orbit coupling changes the gap by at most a third, and on average narrows the direct gaps by under a third of the least one, so the bands are taken not to be inverted by it.", "In r²SCAN+rVV10, a gap as narrow as this crystal's is often half the real one, or less."]}, "run_times": {"relaxation_and_ground_state": ["The learned potential PET-OMat, first guess at the structure, which DFT may not use (12 atoms): 9 s on 4 vCPUs (Intel Xeon).", "r²SCAN+rVV10 single point (12 atoms, 3×3×3 k-mesh, spin-polarised): 2.3 min on 4 vCPUs (Intel Xeon).", "r²SCAN+rVV10 single point, 19 runs (spin-polarised, light settings): from 19 s (12 atoms, 84 k-points) to 15 min (48 atoms, 40 k-points) on 16 vCPUs, summing to 50 min.", "r²SCAN+rVV10 relaxation, 6 runs (spin-polarised): from 5.0 min (12 atoms, 245 k-points, 3 steps) to 20 min (24 atoms, 120 k-points, 3 steps) on 16 vCPUs (Intel Xeon), summing to 61 min.", "r²SCAN+rVV10 single point with band energies, 3 runs (12 atoms, spin-polarised): from 2.0 min (30 k-points, bands at 10 k-points) to 8.8 min (240 k-points, bands at 84 k-points) on 16 vCPUs, summing to 14 min.", "r²SCAN+rVV10+SOC single point with band energies, 2 runs (12 atoms, 30 k-points): 5.5 min (bands at 10 k-points) and 60 min (with a search for the band edges over many further k-points) on 16 vCPUs (Intel Xeon).", "Together these used 51 vCPU-hours."]}}